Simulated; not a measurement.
{"formula": "RbCuSe4", "space_group": "P2_12_12_1", "property": "relaxed structure and formation energy", "method": {"name": "r²SCAN+rVV10", "program": "dft"}, "notes": ["A learned potential took the relaxation's first steps, and DFT finished it. No distortion of lower symmetry was looked for, except any that an order of spins or orbitals brings, so the crystal may be unstable against one.", "The hull is built from a list of measured and predicted phases of these elements, in the same method. Most of those were relaxed by a learned potential and then loosely by DFT, which in a few left the potential's cell as it was.", "In our tests the cohesive energies of 22 transition metals missed by 0.4 eV per atom on average, and a compound carries its elements' errors in proportion.", "A label such as Se1 counts that element's sites, in the structure's order.", "The formation energy is relative to bcc Rb, fcc Cu and trigonal Se.", "Our list of phases has no other structure of this formula, so none was compared.", "r²SCAN+rVV10 puts Cu's and Ag's filled d levels too high, so such a compound's gap is typically 0.6 to 1.1 eV too narrow, and can close."], "values": {"formation_energy_eV_per_atom": -0.491, "energy_above_hull_meV_per_atom": 0, "cohesive_energy_eV_per_atom": 3.12, "band_gap_eV": 1.2, "gap_is_direct": true, "least_direct_gap_eV": 1.2, "density_g_per_cm3": 4.85, "volume_Å3_per_atom": 26.51, "magnetic_order": "none", "dimensions_of_bonding": 3, "is_polar": false, "nearest_neighbours_Å": {"Se–Se": 2.37, "Cu–Se": 2.38, "Rb–Se": 3.43}, "neighbours": {"Rb": "11 Se at 3.43 to 3.97 Å and 2 Cu at 3.72 and 3.85 Å [1 more Se at 4.33 Å]", "Cu": "4 Se at 2.38 to 2.46 Å [CuSe₄ tetrahedron, angles 99 to 122°; 1 more Se at 3.14 Å]", "Se1": "2 Se at 2.37 and 2.41 Å (100° apart) and 2 Rb at 3.43 and 3.61 Å", "Se2": "2 Cu at 2.38 and 2.43 Å, 1 Se at 2.41 Å and 3 Rb (1 at 3.46, 1 at 3.75 and 1 at 3.97 Å)", "Se3": "2 Se at 2.41 Å, 1 Cu at 2.46 Å and 3 Rb (1 at 3.50, 1 at 3.67 and 1 at 3.76 Å)", "Se4": "1 Se at 2.37 Å, 1 Cu at 2.41 Å (Se–Se–Cu 99°) and 3 Rb (1 at 3.48, 1 at 3.50 and 1 at 3.63 Å)"}, "shortest_distances_of_other_pairs_Å": {"Cu–Cu": 3.81}, "lowest_mixture_of_other_formulas": [{"formula": "Rb2Se5", "space_group": "P2_12_12_1", "share_of_atoms": 0.518, "formation_energy_eV_per_atom": -0.71, "structure_is_from": "the Materials Project"}, {"formula": "CuSe2", "space_group": "Pnnm", "share_of_atoms": 0.389, "formation_energy_eV_per_atom": -0.147, "structure_is_from": "the Materials Project"}, {"formula": "RbCu2Se2", "space_group": "I4/mmm", "share_of_atoms": 0.093, "formation_energy_eV_per_atom": -0.65, "structure_is_by_analogy": true}], "energy_above_that_mixture_meV_per_atom": -5}, "structure": {"cell": {"a": 5.505, "b": 8.757, "c": 13.198}, "sites": [["Rb", "4a", 0.177, 0.0567, 0.3368], ["Cu", "4a", 0.0282, 0.1394, 0.0675], ["Se", "4a", 0.083, 0.5855, 0.928], ["Se", "4a", 0.142, 0.6905, 0.5986], ["Se", "4a", 0.1567, 0.3597, 0.8285], ["Se", "4a", 0.1605, 0.8817, 0.1003]], "relaxed_in": "r²SCAN+rVV10", "before_relaxation": {"source": "a calculated one from the Materials Project", "space_group": "P2_12_12_1", "cell": {"a": 5.543, "b": 8.921, "c": 13.502}, "sites": [["Rb", "4a", 0.1808, 0.0596, 0.3354], ["Cu", "4a", 0.0329, 0.139, 0.066], ["Se", "4a", 0.0789, 0.5869, 0.9306], ["Se", "4a", 0.1347, 0.6958, 0.5968], ["Se", "4a", 0.1604, 0.3646, 0.8347], ["Se", "4a", 0.1603, 0.8855, 0.0989]]}}, "notes_on_the_results": {"notes": ["Through its 4 Se, Cu shares corners with 2 Cu (Cu–Se–Cu 105°). That count leaves out Rb.", "The relaxed crystal is itself among the listed phases, one from the Materials Project, and the Materials Project or the COD lists a sample in its space group.", "No moments survive from a start with parallel spins.", "The band gap is direct, at the zone-boundary point k = (0.5, 0, 0). Here k is in the reciprocal axes of the conventional cell."], "on_the_method": {"known_error": "On compounds with a large volume per atom in our tests, it missed measured formation enthalpies by 0.06 eV per atom and volumes by 1.7% on average. Its competing phases and elements may have used any of our builds. Put on one zero, their energies agreed within 0.13 meV per atom in nine of ten, but about one magnetic run in fifty ended in another state."}}, "run_times": {"relaxation_and_ground_state": ["The learned potential PET-MAD, first guess at the structure, which DFT may not use (24 atoms): 14 s on 4 vCPUs (AMD EPYC).", "r²SCAN+rVV10 single point, 2 runs (24 atoms): 17 s (16 k-points, spin-polarised) and 31 s (60 k-points) on 16 vCPUs (AMD EPYC).", "r²SCAN+rVV10 relaxation (24 atoms, 16 k-points, 9 steps): 31 s on 16 vCPUs (AMD EPYC).", "r²SCAN+rVV10 single point with band energies (24 atoms, 16 k-points, bands at 44 k-points): 36 s on 16 vCPUs (AMD EPYC).", "r²SCAN+rVV10 single point with band energies (24 atoms, 16 k-points, bands at 4 k-points): 35 s on 4 vCPUs (AMD EPYC).", "Together these used 34 vCPU-minutes."]}}